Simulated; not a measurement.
{"formula": "MgHgO2", "space_group": "R-3m", "property": "point defect", "of": {"defect": "Li on Hg's site"}, "method": {"name": "r²SCAN supercell at one k-point, searched from several starting structures in PBEsol, corrected for its size, and set against HSE06's band edges", "program": "VASP 6.6.1, with our DFT code for the band edges and the permittivity, and pydefect 0.10.1 for the correction", "known_error": "Twenty-four acceptors' levels were 0.26 eV from measured ones on average, and mostly too deep, and localised holes were up to 0.8 eV too deep; formation energies were 0.5 eV off for Schottky and Frenkel pairs, nearly all in halides, and a like calculation of neutral oxygen vacancies was 0.8 eV off."}, "notes": ["Charges from +1 to −1 were calculated, in a supercell of 64 atoms whose images lie 9.5 Å apart. There, at one mean-value k-point, away from Γ, VASP relaxed nine defect structures with PBEsol, and then, with r²SCAN, the best at each charge that the defect held. A relaxation stops, often at its first step in the second functional, once it is predicted to gain under 4 meV more in the first or 8 meV in the second, and that gain is counted. One that runs out of steps may have up to 50 meV left. The size correction (after Kumagai and Oba) uses a static permittivity of 7.3 to 9.9 by axis.", "The remaining notes are on the crystal's structure and ground state.", "The gap in r²SCAN is typically 20 to 30% too narrow, by our tests.", "With spin–orbit coupling a gap in r²SCAN is usually too narrow, so it needn't be nearer the real one than the gap without."], "caution": "Some of these results are doubtful; see the notes after them.", "structure": {"cell": {"a": 3.199, "c": 18.042}, "sites": [["Mg", "3a", 0, 0, 0], ["Hg", "3b", 0, 0, 0.5], ["O", "6c", 0, 0, 0.3905]], "relaxed_in": "r²SCAN", "starting_structure": "a calculated one, made by putting other elements into a structure from the Materials Project or the Crystallography Open Database and relaxing it with the learned potential PET-OMat"}, "values": {"host_band_gap_eV": 3.21, "stable_charges": [0, -1], "further_charges_may_be_stable": true, "transition_levels": [{"charges": "0/-1", "above_valence_band_eV": 1.16, "below_conduction_band_eV": 2.05, "kind": "hole localised at the defect"}], "formation_energy_with_fermi_level_at_valence_band_top_eV": {"+1": 3.23, "0": 2.69, "-1": 3.85}, "formation_energy_with_fermi_level_in_mid_gap_eV": 2.25, "growth_for_these_energies": {"chemical_potentials_from_elements_at_0_K_eV": {"Li": -2.88, "Hg": 0.0}, "in_equilibrium_with": ["elemental Hg", "solid MgO from the Materials Project", "solid Li₂HgO₂ from our own calculations"]}, "unpaired_electrons": {"0": 1, "-1": 0}, "capture_of_a_carrier": {"charge_before": 0, "captures": "electron", "zero_phonon_line_eV": 2.05, "relaxation_energy_eV": 0.64, "mean_phonon_energy_meV": 47, "huang_rhys_factor": 13.7, "classical_barrier_to_nonradiative_capture_eV": 0.76, "emission_peak_if_radiative_eV": 1.4, "emission_width_at_300_K_eV": 0.48}}, "ground_state": {"method": "r²SCAN", "program": "our DFT code", "energy_above_hull_meV_per_atom": 0, "magnetic_order": "none"}, "notes_on_the_results": {"notes": ["Aligned by the mean electrostatic potential, HSE06's valence-band top lies 0.79 eV below r²SCAN's, and its conduction-band bottom 0.02 eV above r²SCAN's, whose gap is 2.40 eV with the supercell's settings. These values leave out spin–orbit coupling, which narrows the ground state's gap by 0.13 eV. Unless it is said below, a deep level stays put while those edges move, so its depth changes by that edge's shift.", "At the level (0/−1) the hole is localised on a single O (one with 1 Li and 3 Mg neighbours). Its energy is taken from the orbital that it empties, in the distorted cell with that orbital filled, since r²SCAN would spread it out, and moves with the valence-band top from r²SCAN to HSE06. It isn't known whether the defect can turn positive, since no starting structure put a second hole into the first one's distortion.", "At a charge of −1, it has 2 O at 1.82 Å, where Hg had 2 O at 1.98 Å. At a charge of 0 the defect has the localised hole. 77% of its orbital is on one O. The O's bond to Li, of 1.82 Å, lengthens by 0.05 Å, and its 3 bonds to Mg, of 2.08 Å, lengthen by between 0.03 and 0.18 Å.", "At a charge of +1 it or the atoms near it can rearrange, but the best such structure that was found misses being stable by 0.54 eV where it comes nearest: it has 1 O at 1.74 Å, where Hg had 2 O at 1.98 Å (of which 1 O is now 2.77 Å away), and one O atom has moved 0.8 Å away from the defect's site, and two O have formed a bond of 1.54 Å.", "By these energies the crystal can't form from O₂ at 1000 K and 1 bar (−1.10 eV for O), so the growth that needs the least of that gas is taken, whether or not it is the best.", "At a charge of 0 the defect can capture an electron from the conduction-band bottom, which frees 2.05 eV. The atoms then move, by 1.7 amu^½ Å in mass-weighted distance, and give 0.64 eV to phonons, so the emission peaks at 1.40 eV. Of that relaxation, 0.20 eV is the correction for the cell's size, mostly for the ions' polarisation beyond it. The motion and its forces are only those within the cell. By the forces that set off that motion, the phonons' mean energy is 47 meV, and so the Huang–Rhys factor is 14. That makes the band 0.41 eV wide at half its height in the cold, and 0.48 eV at 300 K. The two states' parabolas cross 0.76 eV up, which is the classical barrier to capture without light. Any error in HSE06's gap passes into these energies. Stiff modes rule the phonons' mean energy, so the Huang–Rhys factor is a lower bound. In our tests in GaN, this method's emission peaks were 0.15 to 0.9 eV too low.", "Only the nearest neighbours are listed, so longer bonds may be left out. HSE06 often makes so wide a gap too narrow, by a few tenths of an eV or, in the widest, by over 2 eV, so levels may lie further from one edge or both than is given, and one just inside the true gap may be missed. The edges' error also passes into the formation energies of charged states, and of those with a shallow or localised carrier."]}, "run_times": {"this_property": ["Our DFT code, r²SCAN single point (4 atoms, 196 k-points): 3 s on 4 vCPUs (AMD EPYC 9R45).", "Our DFT code, HSE06 single point with band energies (4 atoms, 196 k-points, bands at 3 k-points): 15 s on 16 vCPUs (Intel Xeon).", "Our DFT code, r²SCAN single point with band energies (4 atoms, 432 k-points, bands at 4 k-points): 4 s on 4 vCPUs (Intel Xeon 6975P-C).", "Our DFT code, r²SCAN DFPT Γ-point phonons, permittivity and Born charges with their ground state (4 atoms, 338 k-points, further k-points of its own for the field's response): 25 s on 4 vCPUs (Intel Xeon 6975P-C).", "pydefect, finite-size charge corrections, 12 runs: 2 to 4 s each on 4 vCPUs (AMD EPYC), summing to 35 s.", "Its runs, timed or not, include those on the perfect crystal, and any on an element, but not those behind its hull of competing phases."]}}